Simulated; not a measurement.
{"formula": "Cs3Sr2Cl7", "space_group": "I4/mmm", "property": "effective masses", "method": {"name": "r²SCAN+rVV10 without spin–orbit coupling or phonons, as the bare bands' conductivity masses, averaged over each edge's carriers at 300 K", "program": "The DFT code and BoltzTraP2 26.3.1", "known_error": "We have no test on bands as narrow as its holes', whose masses depend strongly on the functional, and whose real carriers often hop as small polarons, while in our tests the electrons' masses of 12 semiconductors were 8% off HSE06's."}, "notes": ["A carrier's mass is the harmonic mean over directions.", "The distance to the next band is the least at one k-point, among the states within 0.1 eV of the edge.", "Coordinates of k are in the reciprocal axes of the conventional cell.", "The remaining notes are on the crystal's structure and ground state.", "The gap of a halide in r²SCAN+rVV10 is typically 25 to 35% too narrow, by our tests."], "structure": {"cell": {"a": 5.601, "c": 28.317}, "sites": [["Cs", "2a", 0, 0, 0], ["Cs", "4e", 0, 0, 0.1816], ["Sr", "4e", 0, 0, 0.3998], ["Cl", "2b", 0, 0, 0.5], ["Cl", "4e", 0, 0, 0.3003], ["Cl", "8g", 0, 0.5, 0.0956]], "relaxed_in": "r²SCAN+rVV10", "starting_structure": "a calculated one, made by putting other elements into a structure from the Materials Project or the Crystallography Open Database and relaxing it with the learned potential PET-OMat"}, "values": {"electron_mass_mₑ": 0.46, "electron_masses_by_direction_mₑ": {"in the ab plane": 0.43, "along c": 0.52}, "electron_density_of_states_mass_mₑ": 0.45, "effective_density_of_conduction_states_at_300_K_per_cm3": 7.6e+18, "conduction_bottom_at": "Γ", "distance_to_the_next_conduction_band_eV": 0.53, "hole_mass_mₑ": 8.1, "hole_masses_by_direction_mₑ": {"in the ab plane": 8.2, "along c": 7.9}, "hole_density_of_states_mass_mₑ": 7.8, "effective_density_of_valence_states_at_300_K_per_cm3": 5.5e+20, "valence_top_at": "zone-boundary point k = (0.5, 0.5, 0)", "distance_to_the_next_valence_band_eV": 0.0}, "ground_state": {"method": "r²SCAN+rVV10", "program": "dft", "energy_above_hull_meV_per_atom": 35, "magnetic_order": "none"}, "run_times": {"this_property": ["r²SCAN+rVV10 single point with band energies, 2 runs (12 atoms, 25 k-points): 12 s (bands at 12 k-points) and 17 s (bands at 21 k-points) on 4 vCPUs (Intel Xeon).", "r²SCAN+rVV10 single point with band energies, 4 runs (12 atoms, 25 k-points): from 16 s (bands at 94 k-points) to 33 s (bands at 320 k-points) on 16 vCPUs (Intel Xeon), summing to 1.8 min.", "BoltzTraP2, band interpolation and Boltzmann transport (12 atoms, 11 bands, 196 irreducible k-points): 6 s on 4 vCPUs (AMD EPYC).", "Together these used 31 vCPU-minutes."]}}